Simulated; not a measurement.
{"formula": "Sr2Pt4AgIn3", "space_group": "P-4m2", "property": "optical response and colour of a metal", "method": {"name": "r²SCAN", "program": "dft", "known_error": "In our tests on 21 metals, its reflectance near 633 nm missed the measured one by 4 percentage points in the median, but by 19 to 28 in copper, TiN and AuAl₂, and in an earlier test by 38 in VN."}, "notes": ["The spectrum is that of independent particles, without local fields or spin–orbit coupling. The free electrons' damping isn't calculated, but taken as 0.1 eV. The transitions between bands are smeared by 0.1 eV, and their lifetimes, which would smooth peaks and dips, are left out.", "A reflectance is a flat surface's at normal incidence, and the colour is that of its mirror reflection in daylight. They and ε are means over polarisations. The film is free-standing and has that mean ε, and the sunlight is AM1.5G. The sphere is far smaller than the wavelength, and a value for a range is a mean over photon energy.", "The lowest plasmon is taken as the first energy at which ε₁ rises through zero with an ε₂ under 2, or under 5 if that zero is sharp. The strongest peak of energy loss can lie far higher. Over 8 eV ε₁ often grazes zero, so the plasmon can be many eV wide, and another zero could have counted. Its energy hasn't been tested against measurement."], "structure": {"cell": {"a": 4.322, "c": 11.99}, "sites": [["Sr", "2g", 0, 0.5, 0.2608], ["Pt", "1a", 0, 0, 0], ["Pt", "1b", 0.5, 0.5, 0], ["Pt", "2g", 0, 0.5, 0.6457], ["Ag", "1c", 0.5, 0.5, 0.5], ["In", "1d", 0, 0, 0.5], ["In", "2g", 0, 0.5, 0.8676]], "relaxed_in": "r²SCAN", "starting_structure": "a calculated one from the Alexandria database"}, "values": {"unscreened_plasma_energy_of_free_electrons_eV": 4.08, "polarisation_of_plasmon_and_onset": "none, as they are those of the mean ε", "lowest_plasmon_eV": 11.04, "interband_onset_eV": null, "reflectance_percent": {"450 nm": 52, "550 nm": 59, "633 nm": 59, "650 nm": 60}, "permittivity_at_633_nm": {"ε1": -5.9, "ε2": 13}, "interband_ε2": {"0.5 eV": 79, "0.75 eV": 53, "1 eV": 39, "1.25 eV": 32, "1.5 eV": 19, "2 eV": 13, "3 eV": 7.6, "5 eV": 5.4}, "plasmonic_quality_−ε1/ε2_at_633_nm": 0.45, "colour_CIELAB": {"L*": 81, "a*": 0, "b*": 7, "C*": 7}, "sunlight_absorbed_by_an_opaque_piece_percent": 36, "daylight_through_a_10_nm_film_percent": 34, "width_of_hyperbolic_range_eV": 0.0, "absorption_of_a_small_sphere_in_water_um2_per_um3": {"400 to 700 nm": 26, "700 to 1350 nm": 5.0}, "mean_interband_ε2_from_800_to_2500_nm": 41}, "ground_state": {"method": "r²SCAN", "program": "dft", "energy_above_hull_meV_per_atom": 57, "magnetic_order": "none"}, "notes_on_the_results": {"notes": ["The free electrons' plasma energy is 4.08 eV (4.0 across c and 4.1 along c). The mean ε₁ first rises through zero at 6.44 eV, but with an ε₂ of 3.0 that is too damped to count as a plasmon. With such a loss a zero counts only if its width is under a fifth of its energy, and this one's width is more than that energy. The lowest zero that is sharp, or has little loss, is the plasmon at 11.04 eV.", "The mean ε₂ of the transitions between bands is already over 1 at 0.3 eV, the lowest energy that is looked at, so no onset is given. A clear window, in which it stays under 1 just above the plasmon, is looked for only where the plasmon lies under 5 eV.", "At 633 nm, by axis, ε is −3.9 + 15i across c and −10 + 10i along c. Depending on the polarisation, it reflects 54% across c and 68% along c, a contrast of 13 points by the unrounded values.", "The absorption of a small sphere of it in water has no strong, clear peak between 0.5 and 5 eV, but rises to 79 μm² per μm³ by 5 eV. The sphere's plasmon needs ε₁ near −3.5 and a small ε₂.", "From 3.92 eV to 4.86 eV, ε₁ is negative for one polarisation and positive for another, and that is the widest of several such stretches. But to count as hyperbolic it has to be larger in size than ε₂ in both, and no such range is 0.05 eV wide. Within that stretch it comes nearest at 4.36 eV, where ε is −1.6 + 5.1i across c and 1.4 + 6.2i along c."]}, "run_times": {"this_property": ["r²SCAN single point with independent-particle optics (10 atoms, 256 k-points, 128-point k-mesh for the optics, 173 bands, k·p interpolation between the k-points): 2.0 min on 4 vCPUs (Intel Xeon)."]}}